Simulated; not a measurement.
{"formula": "KGaP4O12", "space_group": "C2/m", "property": "relaxed structure and formation energy", "method": {"name": "r²SCAN", "program": "dft", "known_error": "On oxides and halides in our tests, it missed measured formation enthalpies by 0.07 eV per atom and volumes by 1% on average. Its competing phases and elements may have used any of our builds. Put on one zero, their energies agreed within 0.13 meV per atom in nine of ten, but about one magnetic run in fifty ended in another state."}, "notes": ["The hull is built from a list of measured and predicted phases of these elements, in the same method. Most of those were relaxed by a learned potential and then loosely by DFT, which in a few left the potential's cell as it was.", "A label such as P1 counts that element's sites, in the structure's order.", "The formation energy is relative to bcc K, α-Ga, black P (measured enthalpies usually start from red P or else from white P, which lies higher) and O₂ molecules.", "Our list of phases has no other structure of this formula, so none was compared.", "The gap in r²SCAN is typically 20 to 30% too narrow, by our tests."], "values": {"formation_energy_eV_per_atom": -2.341, "energy_above_hull_meV_per_atom": 0, "cohesive_energy_eV_per_atom": 5.19, "band_gap_eV": 5.64, "gap_is_direct": true, "least_direct_gap_eV": 5.64, "density_g_per_cm3": 2.71, "volume_Å3_per_atom": 14.47, "magnetic_order": "none", "dimensions_of_bonding": 3, "is_polar": false, "nearest_neighbours_Å": {"P–O": 1.47, "Ga–O": 1.93, "K–O": 2.75}, "neighbours": {"K": "10 O (6 at 2.75 to 2.93 and 4 at 3.29 to 3.34 Å)", "Ga": "6 O (2 at 1.93, 2 at 1.97 and 2 at 1.98 Å) [GaO₆ octahedron]", "P1 and P2": "4 O at 1.47 to 1.61 Å", "O1, O2 and O4": "2 P at 1.58 to 1.61 Å (123 to 136° apart)", "O3": "1 P at 1.47 Å and 3 K (1 at 2.75, 1 at 2.85 and 1 at 3.34 Å)", "O5": "1 P at 1.51 Å, 1 Ga at 1.93 Å (P–O–Ga 137°) and 1 K at 2.93 Å", "O6": "1 P at 1.49 Å and 1 Ga at 1.97 Å (P–O–Ga 131°)", "O7": "1 P at 1.50 Å, 1 Ga at 1.98 Å (P–O–Ga 134°) and 1 K at 3.29 Å"}, "shortest_distances_of_other_pairs_Å": {"K–P": 3.52, "K–K": 3.57}, "lowest_mixture_of_other_formulas": [{"formula": "GaP3O9", "space_group": "Cc", "share_of_atoms": 0.722, "formation_energy_eV_per_atom": -2.287, "structure_is_from": "the Materials Project"}, {"formula": "KPO3", "space_group": "P2_1/c", "share_of_atoms": 0.278, "formation_energy_eV_per_atom": -2.45, "structure_is_from": "the Materials Project"}], "energy_above_that_mixture_meV_per_atom": -9}, "measured": ["Measured at an unlisted temperature: a = 16.802 Å, b = 12.290 Å, c = 5.138 Å and β = 101.04° (Doklady Akademii Nauk SSSR 245, 1386, 1979; COD 1530536). The relaxed volume is the same. In the measured cell, the relaxed fractional coordinates put every atom within 0.15 Å of its measured place.", "Measured on KGa(PO3)4 (monoclinic): density 2.55 g/cm³.", "Measured: volume 14.46 Å³/atom (diffraction)."], "structure": {"cell": {"a": 16.828, "b": 12.285, "c": 5.134, "beta": 101.08}, "sites": [["K", "4i", 0.0912, 0, 0.7429], ["Ga", "4e", 0.25, 0.25, 0], ["P", "8j", 0.0773, 0.2223, 0.1641], ["P", "8j", 0.1897, 0.3799, 0.4689], ["O", "4g", 0, 0.2851, 0], ["O", "4i", 0.3414, 0, 0.6086], ["O", "8j", 0.0539, 0.1229, 0.2881], ["O", "8j", 0.1081, 0.3149, 0.3821], ["O", "8j", 0.1381, 0.2124, 0.9841], ["O", "8j", 0.2164, 0.3743, 0.7628], ["O", "8j", 0.249, 0.152, 0.694]], "relaxed_in": "r²SCAN", "before_relaxation": {"source": "a measured one from the Crystallography Open Database", "space_group": "C2/m", "cell": {"a": 16.802, "b": 12.29, "c": 5.138, "beta": 101.04}, "sites": [["K", "4i", 0.0936, 0, 0.7427], ["Ga", "4e", 0.25, 0.25, 0], ["P", "8j", 0.0773, 0.2222, 0.1649], ["P", "8j", 0.1892, 0.3801, 0.4679], ["O", "4g", 0, 0.2843, 0], ["O", "4i", 0.3425, 0, 0.6071], ["O", "8j", 0.0539, 0.1228, 0.288], ["O", "8j", 0.1076, 0.3148, 0.3812], ["O", "8j", 0.1382, 0.212, 0.9861], ["O", "8j", 0.2163, 0.3626, 0.7614], ["O", "8j", 0.2498, 0.1512, 0.6959]]}}, "notes_on_the_results": {"notes": ["DFT reaches this structure both by itself and after a learned potential has taken the relaxation's first steps. No distortion of lower symmetry was looked for, except any that an order of spins or orbitals brings, so the crystal may be unstable against one.", "Its formula gives only the ratio of its atoms. Judged by their distances, some form P8O24 groups.", "Through its 6 O, Ga shares corners with 6 P. Through its 4 O, P1 shares corners with 1 Ga and 2 P (P–O–P 123 to 134°). Through its 4 O, P2 shares corners with 2 Ga and 2 P (P–O–P 134 to 136°). That count leaves out K.", "The relaxed crystal is itself among the listed phases, one from the Materials Project, and the Materials Project or the COD lists a sample in its space group.", "No moments survive from a start with parallel spins.", "The band gap is direct, at Γ."]}, "run_times": {"relaxation_and_ground_state": ["The learned potential PET-MAD, first guess at the structure, which DFT may not use (36 atoms): 22 s on 4 vCPUs (AMD EPYC).", "r²SCAN single point, 3 runs (36 atoms): from 16 s (24 k-points, spin-polarised) to 19 s (81 k-points) on 16 vCPUs (AMD EPYC), summing to 53 s.", "r²SCAN relaxation, 2 runs (36 atoms): 17 s (12 k-points, 9 steps) and 20 s (24 k-points, 8 steps) on 16 vCPUs (AMD EPYC).", "r²SCAN single point with band energies, 2 runs (36 atoms, 24 k-points): 7 s (bands at 5 k-points) and 22 s (bands at 52 k-points) on 16 vCPUs (AMD EPYC).", "Together these used 33 vCPU-minutes."]}}